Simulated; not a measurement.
{"formula": "Li5TlO4", "space_group": "P4_2/nmc", "property": "point defect", "of": {"defect": "Mg on Li's site", "site": ["Li", "8f", 0.1204, 0.8796, 0.25]}, "method": {"name": "HSE06 supercell at one k-point, with the atoms held where r²SCAN left them after a search in PBEsol, and corrected for its size", "program": "VASP 6.6.1, with our DFT code for the band gap and the permittivities, and pydefect 0.10.1 for the correction"}, "notes": ["Only the nearest neighbours are listed, so longer bonds may be left out.", "In such a compound of Tl, HSE06's gap may be too wide as well as too narrow, and the levels' depths err with it.", "The remaining notes are on the crystal's structure and ground state.", "The gap in r²SCAN is typically 20 to 30% too narrow, by our tests."], "caution": "Some of these results are doubtful; see the notes after them.", "values": {"host_band_gap_eV": 3.3, "stable_charges": [1, 0], "further_charges_may_be_stable": true, "transition_levels": [{"charges": "+1/0", "above_valence_band_eV": null, "below_conduction_band_eV": null}]}, "structure": {"origin_choice": 2, "cell": {"a": 13.197, "c": 4.707}, "sites": [["Li", "2a", 0.75, 0.25, 0.75], ["Li", "2b", 0.75, 0.25, 0.25], ["Li", "4d", 0.25, 0.25, 0.1543], ["Li", "8f", -0.0113, 0.0113, 0.25], ["Li", "8f", 0.1204, 0.8796, 0.25], ["Li", "16h", 0.11, 0.1413, 0.6849], ["Tl", "8g", 0.25, 0.5231, 0.7113], ["O", "8g", 0.25, 0.1338, 0.9117], ["O", "8g", 0.25, 0.6359, 0.0238], ["O", "16h", 0.0101, 0.1143, 0.9699]], "relaxed_in": "r²SCAN", "starting_structure": "a measured one from the Crystallography Open Database"}, "ground_state": {"method": "r²SCAN", "program": "our DFT code", "energy_above_hull_meV_per_atom": 0, "magnetic_order": "none"}, "notes_on_the_results": {"notes": ["Charges from +1 to −1 were calculated, in a supercell of 160 atoms whose images lie 9.4 Å apart. There, at one mean-value k-point, away from Γ, VASP relaxed twelve defect structures with PBEsol, and then, with r²SCAN, the best at each charge that the defect held. A relaxation stops, often at its first step in the second functional, once it is predicted to gain under 4 meV more in the first or 8 meV in the second, and that gain is counted. One that runs out of steps may have up to 50 meV left. The size correction (after Kumagai and Oba) uses a static permittivity of 9.1 to 12.4 by axis. Of three sites it is on the one that is lowest at a charge of +1, by 0.53 and 0.66 eV in PBEsol. Its other charges were started only there, and on another site its levels may differ. Of the six sites that Li has, only three were calculated.", "VASP then ran HSE06 on two of the defect's structures and on the perfect cell, with the atoms held. Those are the states that were stable in r²SCAN or might become so, and the hybrid hasn't tested any other charge. The valence-band top is the perfect cell's highest level, moved by r²SCAN's step from its k-point to the true top, and the gap of 3.3 eV is HSE06's by our DFT code. These values leave out spin–orbit coupling, which hardly changes the ground state's gap.", "As the Fermi level rises through the gap, the defect's charge goes from +1 to 0. (+1/0) isn't settled: at a charge of 0, the study in r²SCAN, with self-interaction taken out, traps its electron, and the hybrid binds it less than that study does, and by under 0.6 eV if at all, on a structure from that study. It isn't known whether the defect can turn negative.", "Counting from the valence-band top, the study from r²SCAN's energies, in the same gap, has (+1/0) at 2.79 eV. That study's energy at a charge of 0 isn't plain r²SCAN's, whose self-interaction tends to spread a carrier. The trapped electron's energy is taken from its orbital, as calculated in the same structure without that carrier. Not all of that study's levels are settled.", "At a charge of +1, it has 4 O at 1.97 Å and 1 Li at 2.52 Å, where Li had 4 O at 2.02 Å and 1 Li at 2.42 Å.", "With self-interaction taken out, the study in r²SCAN traps an electron 0.51 eV from the conduction-band bottom, at a charge of 0. Methods can differ by half an eV or more on such a carrier, even on one structure.", "At a charge of −1 the extra electrons spread widely from each of the search's usual starting structures that settled in PBEsol, whose conduction band lies too low. So four distorted starting structures were relaxed again at a k-point where that band lies 0.53 eV higher. None gave a settled structure with those electrons localised in the gap. A DX centre isn't ruled out.", "These further numbers aren't settled. A state at a charge of 0 isn't counted, since a carrier is bound less than in r²SCAN with its self-interaction taken out. If it is counted, then by HSE06's own states, at +1 and 0, (+1/0) lies 0.06 eV inside the conduction band.", "No starting structure put a second electron into the first one's distortion, so a state with two may lie lower than any here, which would deepen its level or add one."], "on_the_method": {"known_error": "Twenty donors' levels were 0.13 eV from measured ones on average, but the eight deeper than 0.1 eV were 0.3 off and the worst 1.2."}}, "run_times": {"this_property": ["Our DFT code, HSE06 single point with band energies (80 atoms, 12 k-points, bands at 2 k-points): 6.7 min on 32 vCPUs (Intel Xeon).", "Our DFT code, r²SCAN single point with band energies (80 atoms, 32 k-points, bands at 4 k-points): 31 s on 16 vCPUs (Intel Xeon).", "Our DFT code, r²SCAN DFPT Γ-point phonons, permittivity and Born charges with their ground state (80 atoms, 16 k-points, further k-points of its own for the field's response): 6.9 min on 16 vCPUs (Intel Xeon).", "pydefect, finite-size charge corrections, 16 runs: 2 to 12 s each on 4 vCPUs, summing to 75 s.", "Its runs, timed or not, include those on the perfect crystal, and the semilocal search for the defect's structures."]}}